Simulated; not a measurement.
{"formula": "SrWO4", "space_group": "I4_1/a", "property": "the electronic and static permittivities, Born charges and optical vibrations at Γ", "method": {"name": "the dielectric response, starting from the crystal as relaxed in revPBE+D3", "program": "our DFT code", "run_in": "revPBE+D3", "as_run": ["Our DFT code calculated the response to a field and the vibrations at Γ by perturbation theory in revPBE+D3, for the relaxed crystal."], "by_quantity": ["birefringence: revPBE+D3, of the electrons alone, at long wavelengths; in size", "refractive index: revPBE+D3, of the electrons alone, at long wavelengths"], "in_general": "Perturbation theory gives the electronic permittivity and, except in most magnets, the Born charges. Where it can't take the ground state's functional, another stands in. Harmonic vibrations give the ions' part. Against measurements, r²SCAN's electronic permittivity was typically 5% off (HSE06's 2%), at worst 31% high or 66% low, and the top frequency 3%. Across 120 crystals, r²SCAN's static permittivity was typically 4% off below 20, and 21% above. Our DFT code gives the electrons' response and force constants. A repeat uses VASP. Our own scripts take slopes where runs give only forces or Berry phases, impose symmetry and sum rules, find the modes, and apply Gonze and Lee's formulas."}, "notes": ["Our DFT code calculated the response to a field and the vibrations at Γ by perturbation theory in revPBE+D3, for the relaxed crystal."], "structure": {"origin_choice": 2, "cell": {"a": 5.455, "c": 12.045}, "sites": [["Sr", "4a", 0, 0.25, 0.125], ["W", "4b", 0, 0.25, 0.625], ["O", "16f", 0.1393, 0.013, 0.7073]], "relaxed_in": "revPBE+D3", "starting_structure": "a calculated one from the Materials Project"}, "values": {"electronic_permittivity": 3.47, "static_permittivity": 9.3, "refractive_index": 1.862, "birefringence": 0.011, "lowest_optical_vibration_at_Γ_in_cm⁻¹": 75, "highest_vibration_at_Γ_without_the_longitudinal_shift_in_cm⁻¹": 905, "highest_vibration_at_Γ_with_the_longitudinal_shift_in_cm⁻¹": 905}, "notes_on_the_results": {"notes": ["Electronic permittivity ε∞, with the ions held: 3.45 in the plane of a and b and 3.49 along c, with a mean of 3.47. Well below the gap and above the vibrations, the mean gives a refractive index of 1.862, and the birefringence is 0.011, with the higher index for a field along c.", "Born charges in e, as means over directions: Sr +2.88, W +4.09, O −1.74 (principal values −3.11, −1.13 and −0.99).", "Static permittivity, with the ions free and the cell held: 9.91 in the plane of a and b and 8.21 along c, with a mean of 9.35. Of the 5.88 that the ions add to the mean, 2.52 comes from the vibration at 127 cm⁻¹ (kinetic energy 63% O and 33% Sr), 0.75 from that at 145 cm⁻¹ (40% Sr, 40% O and 19% W) and 0.68 from that at 132 cm⁻¹ (71% Sr and 26% W). The polar vibrations' mean frequency, weighted by what each adds and taken over inverse squares, is 154 cm⁻¹.", "Optical vibrations at Γ, without the longitudinal shift, run from 75 to 905 cm⁻¹, and number 33. The lowest one's kinetic energy is 79% W and 14% O, and the highest one's 100% O. With the field that a long polar wave brings, the polar vibrations reach 878 cm⁻¹ at most, so the highest frequency is still the 905 of one that isn't polar."]}, "run_times": {"this_calculation": ["Our DFT code, revPBE+D3 DFPT Γ-point phonons, permittivity and Born charges with their ground state (12 atoms, 75 k-points, 75-point k-mesh for the density and further k-points of its own for the field's response): 13 s on 16 vCPUs (AMD EPYC)."]}}